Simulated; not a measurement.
{"formula": "CdAs2", "space_group": "P2_1/c", "property": "infrared spectrum", "method": {"name": "r²SCAN+rVV10, from the harmonic vibrations at Γ and the Born charges, with the response to a field in r²SCAN", "program": "dft", "known_error": "In our tests of r²SCAN on 200 measured infrared and Raman lines of 41 crystals, half of the frequencies were within 1.6% and nine in ten within 7%, soft ones worst, but no intensity was compared with a measurement."}, "notes": ["By symmetry, the optical modes are 18Ag + 18Bg, seen in Raman spectra alone; and 17Au + 16Bu, seen in infrared spectra alone.", "Only a few kinds of bond are examined in naming a mode's motion, so it may also stretch others.", "The lines are at their harmonic, transverse frequencies. Stability away from Γ wasn't calculated. Intensities are areas, averaged over directions and for a mole of the formula as it's written. A relative one has the largest as 100, and is null where symmetry forbids the line. Brackets give the direction of the field that is absorbed. Only the main shares of the kinetic energy are given."], "caution": "Some of these results are doubtful; see the notes after them.", "structure": {"cell": {"a": 9.915, "b": 7.981, "c": 8.391, "beta": 102.24}, "sites": [["Cd", "4e", 0.0718, 0.2465, 0.3889], ["Cd", "4e", 0.3924, 0.6008, 0.2264], ["As", "4e", 0.0872, 0.7396, 0.9001], ["As", "4e", 0.2359, 0.5162, 0.4412], ["As", "4e", 0.2476, 0.5083, 0.9283], ["As", "4e", 0.3741, 0.567, 0.7145]], "relaxed_in": "r²SCAN+rVV10", "starting_structure": "a guess, made by putting other elements into another crystal's structure, and relaxing or resizing it with learned potentials"}, "values": {"infrared_active_lines": 33, "strongest_line_cm-1": null}, "ground_state": {"method": "r²SCAN+rVV10", "program": "dft", "energy_above_hull_meV_per_atom": 24, "magnetic_order": "none"}, "notes_on_the_results": {"notes": ["In r²SCAN+rVV10 the least direct gap is only 0.23 eV, under our limit of 0.3 eV, below which the response to a field may not be converged. So the spectrum's numbers are only as calculated, and none but the number of lines counts as a value.", "The Born charges, as means over directions and each element's atoms, are 2.02 for Cd and −1.01 for As. A line's dipole needn't follow from the mean Born charges, since their principal values run from 1.03 to 2.62 for Cd and from −1.82 to −0.32 for As.", "The remaining notes are on the crystal's structure and ground state.", "The crystal lies 24 meV per atom above another structure of this formula, one from the Materials Project in space group I4_122.", "In r²SCAN+rVV10, a gap as narrow as this crystal's is often half the real one, or less."]}, "run_times": {"this_property": ["r²SCAN+rVV10 finite-difference Γ-point phonons with their ground state (24 atoms, 60 k-points): 9.8 min on 16 vCPUs (AMD EPYC).", "r²SCAN DFPT permittivity and Born charges with their ground state (24 atoms, 60 k-points, further k-points of its own for the field's response): 31 min on 16 vCPUs (Intel Xeon).", "Together these used 11 vCPU-hours."]}}